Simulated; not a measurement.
{"formula": "Li2TaNbO6", "space_group": "P4mm", "property": "electronic permittivity and Born charges", "method": {"name": "HSE06 perturbation theory, with the ions held, on the structure from r²SCAN", "program": "dft", "known_error": "In our tests of HSE06 on 19 crystals without moments, the electronic permittivity was typically 2% from the measured one, and at worst 35% too low."}, "notes": ["The indices and the reflectance, at normal incidence, hold well below the gap and above the vibrations, and the polarisability is by Clausius and Mossotti's relation. A single permittivity is a mean over directions, and the single index and the reflectance follow from the mean electronic permittivity. The principal indices are listed lowest first, and the birefringence is their spread.", "Tensors have x along a and y in the plane of a and b, and a Born tensor is that of the atom at its site's listed position, with a row for each direction of the field. An element's sites are numbered in the structure's order.", "The structure's stability wasn't tested in HSE06.", "The values leave out spin–orbit coupling.", "The remaining notes are on the crystal's structure and ground state.", "The gap in r²SCAN is typically 20 to 30% too narrow, by our tests."], "structure": {"cell": {"a": 5.526, "c": 4.07}, "sites": [["Li", "2c", 0.5, 0, 0], ["Ta", "1a", 0, 0, 0.2643], ["Nb", "1b", 0.5, 0.5, 0.2705], ["O", "1a", 0, 0, 0.7101], ["O", "1b", 0.5, 0.5, 0.7084], ["O", "4d", 0.25, 0.25, 0.1854]], "relaxed_in": "r²SCAN", "starting_structure": "a calculated one from the Alexandria database"}, "values": {"electronic_permittivity": 3.91, "refractive_index": 1.98, "principal_refractive_indices": [1.931, 2.001, 2.001], "birefringence": 0.07, "reflectance_below_the_gap": 0.108, "electronic_polarisability_Å3_per_formula_unit": 14.6, "electronic_permittivity_tensor": [[4.0, 0, 0], [0, 4.0, 0], [0, 0, 3.73]], "born_charges_e": [{"site": "Li", "mean": 1.08, "tensor": [[1.07, 0, 0], [0, 1.13, 0], [0, 0, 1.04]]}, {"site": "Ta", "mean": 7.04, "tensor": [[7.42, 0, 0], [0, 7.42, 0], [0, 0, 6.27]]}, {"site": "Nb", "mean": 6.87, "tensor": [[7.26, 0, 0], [0, 7.26, 0], [0, 0, 6.11]]}, {"site": "O1", "mean": -2.42, "tensor": [[-1.25, 0, 0], [0, -1.25, 0], [0, 0, -4.76]]}, {"site": "O2", "mean": -2.29, "tensor": [[-1.11, 0, 0], [0, -1.11, 0], [0, 0, -4.66]]}, {"site": "O3", "mean": -2.84, "tensor": [[-3.63, -1.98, -0.02], [-1.98, -3.63, -0.02], [-0.04, -0.04, -1.26]]}]}, "ground_state": {"method": "r²SCAN", "program": "dft", "energy_above_hull_meV_per_atom": 91, "magnetic_order": "none"}, "run_times": {"this_property": ["HSE06 single point (10 atoms, 48 k-points): 18 s on 16 vCPUs (Intel Xeon).", "HSE06 DFPT permittivity and Born charges with their ground state (10 atoms, 48 k-points, 96-point k-mesh for the field's response in a reduced basis, 3×3×3 k-mesh for the exact exchange in that response): 6.6 min on 16 vCPUs (AMD EPYC).", "Together these used 1.8 vCPU-hours."]}}